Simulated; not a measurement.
{"material": "amorphous Zr₇₅Lu₁₆Y₉ oxide", "family": "amorphous high-κ oxides", "design": {"base": "Zr", "second": "Lu", "second_percent": 16, "third": "Y", "third_percent": 9, "fourth": null, "fourth_percent": 0, "nitrogen": 0}, "nominal_atomic_percent": {"Lu": 5.57, "O": 65.22, "Y": 3.13, "Zr": 26.09}, "method": "The learned potential PET-MAD-S 1.6 cooled 6 melts of about 100 atoms (starting temperature 3700 to 4200 K) at 81 to 260 K/ps, with its pressure corrected to DFT's, to 45% of their starting temperature, and then to 300 K in a few ps. r²SCAN+rVV10 then relaxed each glass's atoms and volume at 0 K. Springs kept the hot anions from pairing. So fast a quench leaves more disorder than a real glass has, and the composition may really crystallise or unmix. VASP then calculated the cells in r²SCAN+rVV10 at one k-point, without spin. A cell counts as relaxed if no force is over 0.15 eV/Å. A learned potential proposes how the ions follow a strain or a field, and directions in which it slides are pinned. That can leave one cell's modulus a fifth too high. The moduli are Voigt's averages, an upper bound. Neighbours are counted within 1.32 times the cation's usual distance to its three nearest anions, and their means are over the cations. The mean bond length averages each kind of bond's median. The formation energy is from the elements' crystals and molecules, whose runs had their own cutoff and k-meshes, with no correction. The electrons' responses are plain r²SCAN's. The spectrum is of independent electrons on a finer mesh, with the empty bands raised by HSE06's shift. Tauc's line is fitted where α is 30,000 to 200,000 per cm, and no gap is given where it ends well below the cells' lowest transitions. The index is at 633 nm, from ε∞ in a finite field, with that spectrum's dispersion.", "check_against_measurements": {"summary": "Against measurements on dense films and bulk glasses of oxides and oxynitrides, this method's mean error, and its root-mean-square error in a change, were: density 1% low and 5% (45 cases); Young's modulus 18% low and 21% (29 cases); index 1% high and 3% (34 cases); dielectric constant κ 3% low and 37% (76 cases); Tauc gap 13% low and 23% (31 cases, and 1 with no value). Over amorphous materials of all sorts, they were 1% high and 2% for 50 bond lengths, and 1% high and 13% for 53 coordination numbers. No formation energy or thermal conductivity was compared.", "properties": {"density": {"bar": "met", "least_change_taken_as_resolved": "12%"}, "Young's modulus": {"bar": "missed, with an error in a change of 21% (23% among films), against a bar of 11% and 64% for predicting no change", "least_change_taken_as_resolved": "26%"}, "refractive index": {"bar": "missed, with an error in a change of 4.1% among films, against a bar of 3.5% and 19% for predicting no change", "least_change_taken_as_resolved": "7%"}, "dielectric constant κ": {"bar": "missed, with an error in a change of 37% (45% among films), against a bar of 15% and 90% for predicting no change", "least_change_taken_as_resolved": "57%"}, "Tauc gap": {"bar": "missed, with an error in a change of 23%, against a bar of 9% and 39% for predicting no change", "least_change_taken_as_resolved": "26%"}, "mean bond length": {"bar": "missed, with an error in a change of 2.7% among films, against a bar of 2% and 22% for predicting no change", "least_change_taken_as_resolved": "4%"}, "mean coordination number": {"bar": "missed, with an error in a change of 13% (15% among films), against a bar of 10% and 69% for predicting no change", "least_change_taken_as_resolved": "17%"}}}, "known_limit": "In the comparison with measurements, five of nine films with much La or Zr had a calculated κ of 1.6 to 1.8 times the measured one, though two of LaLuO₃ had a third too little. So a rise in κ that comes from adding either may not be real.", "density_g_per_cm3": {"mean": 6.166, "standard_error": 0.07, "cells": 6}, "youngs_modulus_gpa": {"mean": 144.954, "standard_error": 8.004, "cells": 6}, "refractive_index": {"mean": 2.152, "standard_error": 0.018, "cells": 4}, "static_dielectric_constant": {"mean": 23.344, "standard_error": 1.568, "cells": 4}, "tauc_gap_ev": {"mean": 5.075, "standard_error": 0.056, "cells": 4}, "mean_coordination": {"mean": 6.577, "standard_error": 0.074, "cells": 6}, "mean_bond_length_angstrom": {"mean": 2.174, "standard_error": 0.007, "cells": 6}, "formation_energy_ev_per_atom": {"mean": -3.702, "standard_error": 0.007, "cells": 6}, "reuss_lower_bound_on_youngs_modulus_gpa": 133.272, "neighbours": {"Lu": {"O": {"number": 6.667, "median_distance_angstrom": 2.253}}, "O": {"Lu": {"number": 0.564, "median_distance_angstrom": 2.253}, "Y": {"number": 0.344, "median_distance_angstrom": 2.329}, "Zr": {"number": 2.6, "median_distance_angstrom": 2.137}}, "Y": {"O": {"number": 7.053, "median_distance_angstrom": 2.329}}, "Zr": {"O": {"number": 6.5, "median_distance_angstrom": 2.137}}}, "spectrum": {"note": "Near and below the gap it includes the defect states that so fast a quench leaves.", "photon_energy_ev": [4.1, 4.6, 5.1, 5.6, 6.1, 6.6, 7.1, 7.6, 8.1], "epsilon_2": [0.0, 0.0, 0.051, 0.461, 1.603, 3.17, 4.605, 5.457, 5.693]}, "notes_on_the_results": {"remarks": ["2 of the 6 melts showed Bragg peaks at first, and ended amorphous only when cooled again, faster.", "HSE06's highest filled and lowest empty levels at Γ, which may be a defect's, lie 4.90, 4.82, 5.05, 4.79 eV apart in the cells. It puts the six levels on each side of the gap 1.14 eV further apart, on average, than r²SCAN does.", "Tauc's line is fitted to the cells' mean r²SCAN spectrum of independent electrons, raised by that much, where α is 30,000 to 200,000 cm⁻¹. α first reaches 10,000 cm⁻¹ at 5.20 eV and 100,000 cm⁻¹ at 5.85 eV.", "The cells' own indices are 2.137, 2.173, 2.109, 2.190, and those cells' mean density is 6.121 g/cm³."]}, "run_times": ["melt and quench on the learned potential PET-MAD-S 1.6 (with VASP's single points, to correct its pressure), 6 runs (98 to 103 atoms): 7,264 to 11,682 s each on 4 vCPUs (AMD EPYC).", "r²SCAN+rVV10 relaxation in VASP, 6 runs (98 to 103 atoms): 405 to 1,722 s each on 16 vCPUs (AMD EPYC, Intel Xeon).", "r²SCAN response to a field in VASP, 4 runs (98 to 103 atoms): 1,251 to 2,973 s each on 16 vCPUs (AMD EPYC, Intel Xeon).", "r²SCAN+rVV10 force constants in VASP, 4 runs (98 to 103 atoms): 623 to 957 s each on 16 vCPUs (AMD EPYC, Intel Xeon).", "r²SCAN+rVV10 elastic constants in VASP, 6 runs (98 to 103 atoms): 1,071 to 1,890 s each on 16 vCPUs (AMD EPYC, Intel Xeon).", "HSE06 levels in VASP, 4 runs (98 to 103 atoms): 281 to 593 s each on 16 vCPUs (AMD EPYC, Intel Xeon).", "r²SCAN optical spectrum in VASP, 4 runs (98 to 103 atoms): 918 to 1,207 s each on 16 vCPUs (AMD EPYC, Intel Xeon)."]}